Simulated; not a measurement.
{"formula": "Te2Br", "space_group": "Cm", "property": "refractive index and optical absorption", "method": {"name": "r²SCAN+rVV10 by independent particles, moved to HSE06's gap, without excitons, local fields, phonons or spin–orbit coupling", "program": "dft", "known_error": "In our tests on 54 crystals with direct gaps over 1.2 eV, it missed the refractive index measured below the gap by 3% on average, while Abbe numbers were about a quarter too high, and absorption near the edge was often only half the measured."}, "notes": ["Local fields would lower the index and the absorption most for light polarised perpendicular to its chains.", "The onsets share the error of HSE06's gap. In our tests on 150 semiconductors to which it gave 1 to 4 eV, HSE06 missed the measured gap by 0.3 eV on average, and was up to about 1 eV too narrow in ionic ones.", "Coordinates of k are in the reciprocal axes of the conventional cell.", "The remaining notes are on the crystal's structure and ground state.", "With spin–orbit coupling a gap in r²SCAN+rVV10 is usually too narrow, so it needn't be nearer the real one than the gap without."], "caution": "Some of these results are doubtful; see the notes after them.", "structure": {"cell": {"a": 13.764, "b": 4.012, "c": 9.011, "beta": 125.22}, "sites": [["Te", "2a", 0, 0, 0], ["Te", "2a", 0.2038, 0, 0.3996], ["Te", "2a", 0.3622, 0, 0.0185], ["Te", "2a", 0.6078, 0, 0.5049], ["Br", "2a", 0.7184, 0, 0.0681], ["Br", "2a", 0.9914, 0, 0.5947]], "relaxed_in": "r²SCAN+rVV10", "starting_structure": "a calculated one from the Alexandria database"}, "values": {"refractive_index_at_long_wavelengths": 3.81, "electronic_permittivity": 14.5, "refractive_index_at_589_nm": 4.47, "refractive_index_at_589_nm_by_polarisation": {"at 50° from c": 3.38, "along b": 4.8, "at 15° from a": 5.06}, "birefringence_at_long_wavelengths": 1.303, "birefringence_at_589_nm": 1.673, "abbe_number": null, "onset_of_direct_absorption_at_1_per_μm_eV": 1.13, "onset_above_band_gap_eV": 0.08, "onset_of_direct_absorption_at_10_per_μm_eV": 1.22, "direct_absorption_at_589_nm_per_μm": 29, "efficiency_of_an_ideal_solar_cell_0.5_μm_thick_by_direct_absorption_percent": 30.3}, "ground_state": {"method": "r²SCAN+rVV10", "program": "dft", "energy_above_hull_meV_per_atom": 15, "magnetic_order": "none"}, "notes_on_the_results": {"notes": ["Every transition is moved up by 0.31 eV, which makes the least direct gap 1.13 eV, as in HSE06. The band gap in HSE06 is 1.06 eV, and without phonons nothing is absorbed between the two.", "The transition across r²SCAN+rVV10's least direct gap, at the zone-boundary point k = (1, 0, −0.5), is allowed: its Kane energy 2|p|²/m is 1.31 eV, as a mean over polarisations.", "The polarisations' onsets lie close together: their spread, from where one reaches 1 per μm to where all do, is 0.04 eV.", "Up to 8 eV, the mean ε₂, smoothed by 0.1 eV, has peaks of 11 at 1.3 eV and 22 at 3.0 eV.", "Light of 589 nm lies above the direct gap, so the index there is the real part of a complex one, which we haven't tested and which can change fast with the wavelength. The mean index doesn't rise from 656 nm to 486, where it is 4.45 and 4.29, so it has no Abbe number.", "Sunlight (AM1.5G) offers 45.2 mA/cm² above the band gap of 1.06 eV, of which a film 500 nm thick on a mirror, with no reflection at its front, absorbs 43.0 by direct transitions. With only the radiative loss of a perfect absorber with that gap, a film's efficiency would be 30.3%.", "Spin–orbit coupling, which is left out, narrows the least direct gap by 0.13 eV, and may move the onsets by as much.", "The remaining notes are on the crystal's structure and ground state.", "The crystal's relaxation moved far from the starting structure.", "The crystal lies 15 meV per atom above another structure of this formula, a measured one (COD 1527657) in space group Pnma.", "At its size, the gap in r²SCAN+rVV10 is typically 20 to 40% too narrow, by our tests, and can be under half the real one."]}, "run_times": {"this_property": ["HSE06 single point with band energies (6 atoms, 81 k-points, bands at 10 k-points): 31 s on 16 vCPUs (Intel Xeon).", "r²SCAN+rVV10 single point with independent-particle optics (6 atoms, 160 k-points, 80-point k-mesh for the optics, 75 bands, k·p interpolation between the k-points): 60 s on 4 vCPUs (Intel Xeon).", "r²SCAN+rVV10 single point with independent-particle optics (6 atoms, 160 k-points, 1 k-point for the optics, 11 empty bands): 51 s on 4 vCPUs (Intel Xeon).", "Together these used 16 vCPU-minutes."]}}